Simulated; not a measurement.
{"formula": "Sn2VF6", "space_group": "C2/c", "property": "magnetocrystalline anisotropy and orbital moments", "method": {"name": "r²SCAN with spin–orbit coupling, in the projected form, by second variation", "program": "dft", "known_error": "On insulators with first-row d³ or high-spin d⁵ ions in our tests, it missed the measured anisotropy by up to 0.35 meV per magnetic atom. On eight of those in the DFT code, second variation missed by up to 0.13 meV, which was half of that crystal's measured value, and gave the wrong sign for one with a tiny anisotropy. r²SCAN has no unique form for spins that can tilt. On 60 random magnets with small cells, in the DFT code but with older PAW data and coarser k-meshes, the spin–orbit part in its multicollinear form, which we trust less, differed from the projected form's by a median of 21%, and had the other sign for 6. In the projected form, second variation came within 10% of self-consistent runs for 56 of the 58 of those that had both."}, "notes": ["Spin–orbit coupling is added to the collinear state by second variation. In r²SCAN the spin moments within atomic spheres are V ±2.27 μB. This calculation leaves out the U, so its moments and gap differ from the ground state's. Without spin–orbit coupling, and on a rough k-mesh, the gap is about 1.4 eV.", "The anisotropy is for 0 K, and includes the dipolar energy. We haven't tested the orbital moments against measurements.", "The remaining notes are on the crystal's structure and ground state.", "In our tests on five chlorides and bromides, the gap in r²SCAN with a U was up to 1.5 eV too narrow. We have tested no fluoride, whose gap may be several eV too narrow.", "r²SCAN+U can choose the wrong magnetic order, or give one to a crystal that really has none."], "caution": "Some of these results are doubtful; see the notes after them.", "values": {"anisotropy_constant_MJ_per_m3": 0.023, "anisotropy_energy_meV_per_magnetic_atom": 0.02, "easy_axis": "[1 0 0.12]", "hard_axis": "[0.09 0 1]", "direction_is_clear_of_the_known_error": false, "orbital_moments_μB": {"spins along [1 0 0.12]": {"V": -0.029}, "spins along b": {"V": -0.028}}}, "structure": {"cell": {"a": 9.274, "b": 11.608, "c": 5.293, "beta": 102.8}, "sites": [["Sn", "8f", 0.1512, 0.1218, 0.0961], ["V", "4e", 0, 0.4238, 0.25], ["F", "8f", 0.1083, 0.1507, 0.4618], ["F", "8f", 0.1252, 0.4436, 0.6267], ["F", "8f", 0.1365, 0.3044, 0.097]], "relaxed_in": "r²SCAN+U (U = 1 eV on V)", "starting_structure": "a calculated one from the Alexandria database"}, "ground_state": {"method": "r²SCAN+U", "program": "dft", "energy_above_hull_meV_per_atom": 90, "magnetic_order": "antiferromagnetic"}, "notes_on_the_results": {"notes": ["In the calculated order, spins are opposed in all of the V–V pairs at 3.18 Å. The real crystal's pattern can be another.", "The easiest direction comes out as [1 0 0.12]. Spins along b cost 0.0197 meV per magnetic atom more, and along [0.09 0 1], the hardest, 0.0271. The barrier between the first two is K = 0.0227 MJ/m³, to within about 0.0060 from the k-points and their smearing. K is less than semilocal functionals usually miss by in an insulator, so which direction is easier isn't settled.", "In meV per magnetic atom, the energy along b less that along [1 0 0.12] is made of +0.0084 from spin–orbit coupling in second variation and +0.0113 from the dipolar fields between the atoms (without a sample's shape). Half the change in each element's spin–orbit energy is Sn +0.0025, V +0.0056, F +0.0004. That splits what two elements cause together equally between them, and would add up to the first part if second order were exact.", "Orbital moments are means over a site's atoms, projected on orthogonalised (Löwdin) atomic orbitals, in second variation, and positive where parallel to the atom's spin.", "The dipolar part is summed over the spin density of the run without spin–orbit coupling. It leaves out each atom's field on itself, taking an atom to be all the points that lie nearest to it. With touching spheres as the atoms, it would be +0.0116 meV per magnetic atom, in place of +0.0113.", "In its projected form, r²SCAN sees the spin density only along the direction that is being tested, so a tilt of the spins away from that direction has no exchange field.", "The finest k-mesh has 288 points, with a smearing of 0.05 eV. The directions are compared by their free energies at that smearing. The PAW data and the cutoff, of 627 eV, are the defaults of the DFT code.", "The remaining notes are on the crystal's structure and ground state.", "The crystal's relaxation moved far from the starting structure."]}, "run_times": {"this_property": ["r²SCAN single point (18 atoms, 36 k-points, spin-polarised): 23 s on 4 vCPUs (Intel Xeon).", "NumPy and SciPy, dipolar sum over the spin density: 12 s on 4 vCPUs (Intel Xeon).", "r²SCAN single point with force-theorem magnetic anisotropy, continued from the converged state (18 atoms, 36 k-points, 288-point k-mesh for the non-self-consistent bands, spin-polarised): 3.1 min on 4 vCPUs (Intel Xeon).", "Together these used 15 vCPU-minutes."]}}